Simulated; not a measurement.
{"formula": "C11H13N5", "space_group": "P-1", "property": "Bader charges", "method": {"name": "r²SCAN+rVV10, with Bader's analysis of an all-electron density by linearised augmented plane waves (LAPW), on the structure that was relaxed by PAW", "program": "dft", "known_error": "We give no figure for the error by LAPW, which is used since the crystal has a C–C bond under 1.3 Å. How the electrons of a short C–C bond, triple or double, are divided between its two carbons is sensitive to the method and the basis, so those carbons' own charges are less sure than an element's mean."}, "notes": ["Sites are numbered by element in the order of the structure's list, and are given only where an element's atoms differ by 0.05 e or more.", "A Bader charge is not an oxidation state: in a salt it's usually smaller, and in an alloy it also counts how the atoms share the space.", "Our own script averages the atoms' charges, and gives any maximum of the density on a bond between two like atoms of a non-metal or metalloid to those atoms.", "The remaining notes are on the crystal's structure and ground state.", "In a crystal of molecules, the gap in r²SCAN+rVV10 was typically 35 to 45% narrower than by G₀W₀ in our tests."], "values": {"mean_charges_e": {"C": 0.52, "H": 0.08, "N": -1.36}, "charges_of_unlike_sites_e": {"C1": 1.65, "C2": 0.04, "C3": 0.14, "C4": 1.64, "C5": -0.31, "C6": 0.41, "C7": 0.36, "C8": -0.07, "C9": 0.4, "C10": 1.07, "C11": 0.42, "H1": 0.04, "H2": -0.01, "H3": 0.03, "H4": 0.03, "H5": 0.01, "H6": 0.15, "H7": 0.08, "H8": 0.22, "H9": 0.17, "H10": 0.1, "H11": 0.07, "H12": 0.05, "H13": 0.11, "N1": -1.37, "N2": -1.42, "N3": -1.36, "N4": -1.29, "N5": -1.33}, "mean_basin_volumes_Å3": {"C": 9.9, "H": 6.1, "N": 16.2}}, "structure": {"cell": {"a": 8.43, "b": 8.579, "c": 8.878, "alpha": 108.96, "beta": 97.17, "gamma": 112.11}, "sites": [["C", "2i", 0.0233, 0.3468, 0.2513], ["C", "2i", 0.0638, 0.248, 0.772], ["C", "2i", 0.0745, 0.1027, 0.8316], ["C", "2i", 0.2294, 0.3214, 0.4244], ["C", "2i", 0.2376, 0.1724, 0.961], ["C", "2i", 0.3323, 0.8398, 0.6379], ["C", "2i", 0.3634, 0.6777, 0.2027], ["C", "2i", 0.374, 0.2306, 0.0676], ["C", "2i", 0.3814, 0.0076, 0.6322], ["C", "2i", 0.4114, 0.9666, 0.17], ["C", "2i", 0.465, 0.7084, 0.8049], ["H", "2i", 0.0397, 0.9511, 0.1218], ["H", "2i", 0.0609, 0.8128, 0.3257], ["H", "2i", 0.0665, -0.0138, 0.7272], ["H", "2i", 0.0668, 0.3636, 0.8729], ["H", "2i", 0.1738, 0.2982, 0.7202], ["H", "2i", 0.2193, 0.7083, 0.5645], ["H", "2i", 0.2259, 0.6285, 0.134], ["H", "2i", 0.2924, 0.9066, 0.0681], ["H", "2i", 0.3213, 0.0569, 0.555], ["H", "2i", 0.3445, 0.655, 0.8438], ["H", "2i", 0.3695, 0.6532, 0.3156], ["H", "2i", 0.4273, 0.6071, 0.1259], ["H", "2i", 0.455, 0.6009, 0.6908], ["N", "2i", 0.0738, 0.6815, 0.8715], ["N", "2i", 0.1235, 0.3925, 0.3966], ["N", "2i", 0.3297, 0.2697, 0.4681], ["N", "2i", 0.4629, 0.8597, 0.7621], ["N", "2i", 0.4588, 0.8747, 0.2476]], "relaxed_in": "r²SCAN+rVV10", "starting_structure": "a measured one from the Crystallography Open Database"}, "ground_state": {"method": "r²SCAN+rVV10", "program": "dft", "energy_above_hull_meV_per_atom": 290, "magnetic_order": "none"}, "notes_on_the_results": {"notes": ["The DFT code warned that the density is so flat near the carbons of a short C–C bond that a maximum could easily appear or vanish there, and that even a small error or strain could then change such an atom's charge by over 1 e.", "The remaining notes are on the crystal's structure and ground state.", "Its volume ends 6% smaller than in the measured structure from which it began. The calculation leaves out thermal and zero-point expansion."]}, "run_times": {"this_property": ["r²SCAN+rVV10 all-electron LAPW single point with Bader charges (58 atoms, 96 k-points): 12 min on 16 vCPUs (Intel Xeon)."]}}